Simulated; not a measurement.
{"formula": "HfPd2Au6", "space_group": "C2/m", "property": "Mössbauer parameters", "of": {"nucleus": "197Au"}, "method": {"name": "r²SCAN", "program": "dft", "known_error": "Those of linear gold(I) were 11 to 38% too small, and those of square-planar gold(III) up to 1.9 mm/s off, most of all where the measured one is near zero."}, "notes": ["Spin–orbit coupling is left out, which can move the gradients at and beside Hf and Au. In our tests it moved some heavy elements' by next to nothing, and Bi's in Bi₂Se₃ by over half."], "values": {"sites": {"Au1": {"isomer_shift_mm_per_s": null, "quadrupole_splitting_mm_per_s": 0.64, "Vzz_1e21_V_per_m2": 5.83, "asymmetry": 0.43, "Vzz_axis": "along its bonds to Au and Hf"}, "Au2": {"isomer_shift_mm_per_s": null, "quadrupole_splitting_mm_per_s": 0.56, "Vzz_1e21_V_per_m2": 5.01, "asymmetry": 0.61, "Vzz_axis": "along its bonds to Hf and Pd"}, "Au3": {"isomer_shift_mm_per_s": null, "quadrupole_splitting_mm_per_s": -1.47, "Vzz_1e21_V_per_m2": -13.4, "asymmetry": 0.45, "Vzz_axis": "at 44° to its shortest bond (to Au)"}}}, "structure": {"cell": {"a": 12.484, "b": 3.978, "c": 6.557, "beta": 108.73}, "sites": [["Hf", "2a", 0, 0, 0], ["Pd", "4i", 0.4495, 0, 0.6793], ["Au", "4i", 0.1087, 0, 0.6696], ["Au", "4i", 0.2205, 0, 0.3366], ["Au", "4i", 0.3356, 0, 0.992]], "relaxed_in": "r²SCAN", "starting_structure": "a calculated one from the Alexandria database"}, "ground_state": {"method": "r²SCAN", "program": "dft", "energy_above_hull_meV_per_atom": 10, "magnetic_order": "none"}, "notes_on_the_results": {"notes": ["The parameters are for atoms at rest. Velocities are for the γ ray of 77.3 keV. The splitting has the sign of eQVzz, for the ground level's tabulated quadrupole moment Q of +547 mb (Stone, IAEA, INDC(NDS)-0833, 2021). A site's number counts its element's sites in the structure's order.", "At Au1 the isomer shift comes out as +0.69 mm/s.", "At Au2 the isomer shift comes out as +0.71 mm/s.", "At Au3 the isomer shift comes out as +1.74 mm/s.", "By Löwdin's projections in the DFT code, Au1's d orbitals hold 9.72 electrons, and dxy + dx²−y² − (dxz + dyz)/2 − dz² is +0.05, with z along the axis of Vzz; Au2's d orbitals hold 9.71 electrons, and dxy + dx²−y² − (dxz + dyz)/2 − dz² is +0.05, with z along the axis of Vzz; Au3's d orbitals hold 9.67 electrons, and dxy + dx²−y² − (dxz + dyz)/2 − dz² is −0.04, with z along the axis of Vzz. These counts move charge from anions to cations, so they compare only between sites with like neighbours, and to about 0.03 electron. A positive imbalance makes Vzz more positive, but uneven p orbitals, which aren't counted, often outweigh it.", "The isomer shift is against a source in Pt, from the density at the nucleus by a straight line that is fitted to the measured shifts of 12 sites. It misses those by nearly a fifth of their range, so the shift isn't given as a value."]}, "run_times": {"this_property": ["r²SCAN single point with electric field gradients (9 atoms, 3,087 k-points): 83 s on 16 vCPUs (Intel Xeon).", "r²SCAN single point with electric field gradients on a coarser k-mesh as a check (9 atoms, 1,250 k-points): 40 s on 16 vCPUs (Intel Xeon).", "r²SCAN single point (9 atoms, 640 k-points): 23 s on 16 vCPUs (AMD EPYC).", "Together these used 39 vCPU-minutes."]}}